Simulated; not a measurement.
{"formula": "ScTiSbO6", "space_group": "P-31c", "property": "point defect", "of": {"defect": "F on O's site"}, "method": {"name": "r²SCAN supercell at one k-point, searched from several starting structures in PBEsol, corrected for its size, and set against HSE06's band edges", "program": "VASP 6.6.1, with our DFT code for the band edges and the permittivity, and pydefect 0.10.1 for the correction"}, "notes": ["Charges from +1 to −1 were calculated, in a supercell of 72 atoms whose images lie 10.2 Å apart. There, at one mean-value k-point, away from Γ, VASP relaxed eleven defect structures with PBEsol, and then, with r²SCAN, the best at each charge that the defect held. A relaxation stops, often at its first step in the second functional, once it is predicted to gain under 4 meV more in the first or 8 meV in the second, and that gain is counted. One that runs out of steps may have up to 50 meV left. The size correction (after Kumagai and Oba) uses a static permittivity of 27 to 28 by axis.", "The remaining notes are on the crystal's structure and ground state.", "In a wide-gap oxide of Ti, V, Nb, Ta, Mo or W, the gap in r²SCAN is typically 0 to 15% below the measured edge of absorption, by our tests."], "caution": "Some of these results are doubtful; see the notes after them.", "values": {"host_band_gap_eV": 4.44, "stable_charges": [1, 0, -1], "transition_levels": [{"charges": "+1/0", "above_valence_band_eV": 3.62, "below_conduction_band_eV": 0.81, "kind": "electron localised at the defect"}, {"charges": "0/-1", "above_valence_band_eV": 3.8, "below_conduction_band_eV": 0.63}], "formation_energy_with_fermi_level_at_valence_band_top_eV": {"+1": -2.35, "0": 1.27, "-1": 5.08}, "formation_energy_with_fermi_level_in_mid_gap_eV": -0.13, "growth_for_these_energies": {"favours_the_defect": "most", "chemical_potentials_from_elements_at_0_K_eV": {"F": -3.39, "O": -1.99}, "in_equilibrium_with": ["the phases into which the crystal would decompose, in its place", "solid ScSbO₄ from OQMD", "solid ScF₃ from the Materials Project", "solid Sb₂O₃ from the Materials Project", "solid ScOF from the Materials Project"]}, "unpaired_electrons": {"+1": 0, "0": 1, "-1": 0}, "capture_of_a_carrier": {"charge_before": 0, "captures": "hole", "zero_phonon_line_eV": 3.62, "relaxation_energy_eV": 0.9, "mean_phonon_energy_meV": 74, "huang_rhys_factor": 12.1, "classical_barrier_to_nonradiative_capture_eV": 2.07, "emission_peak_if_radiative_eV": 2.73, "emission_width_at_300_K_eV": 0.64}}, "structure": {"cell": {"a": 5.103, "c": 9.12}, "sites": [["Sc", "2b", 0, 0, 0], ["Ti", "2c", "1/3", "2/3", 0.25], ["Sb", "2d", "2/3", "1/3", 0.25], ["O", "12i", 0.0025, 0.3497, 0.1334]], "relaxed_in": "r²SCAN", "starting_structure": "a calculated one from the Alexandria database"}, "ground_state": {"method": "r²SCAN", "program": "our DFT code", "energy_above_hull_meV_per_atom": 58, "magnetic_order": "none"}, "notes_on_the_results": {"notes": ["Aligned by the mean electrostatic potential, HSE06's valence-band top lies 0.73 eV below r²SCAN's, and its conduction-band bottom 0.53 eV above r²SCAN's, whose gap is 3.17 eV with the supercell's settings. These values leave out spin–orbit coupling, which hardly changes the ground state's gap. Unless it is said below, a deep level stays put while those edges move, so its depth changes by that edge's shift.", "At the level (+1/0) the electron is localised on a single Ti (one with 1 F and 5 O neighbours). Its energy is taken from the orbital that it fills, in the distorted cell with that orbital empty, since r²SCAN would spread it out, and moves with the conduction-band bottom from r²SCAN to HSE06.", "At a charge of +1, it has 1 Sb at 2.08 Å, 1 Ti at 2.20 Å and 1 Sc at 2.29 Å, where O had 1 Ti at 1.97 Å, 1 Sb at 1.98 Å and 1 Sc at 2.15 Å. At a charge of −1, it has 1 Sc at 2.06 Å, 1 Ti at 2.11 Å and 1 Sb at 2.45 Å, where O had 1 Ti at 1.97 Å, 1 Sb at 1.98 Å and 1 Sc at 2.15 Å, and lies 0.5 Å off the site. At a charge of 0 the defect has the localised electron. 84% of its orbital is on one Ti. The Ti's 5 bonds to O, of 1.84 to 1.97 Å, lengthen by between 0.02 and 0.13 Å, and its bond to F, of 2.20 Å, shortens by 0.03 Å.", "These energies put the crystal 58 meV per atom above its competing phases of other formulas, so it is taken as level with them, which narrows the chemical potentials' range or fixes them.", "At a charge of 0 the defect can capture a hole from the valence-band top, which frees 3.62 eV. The atoms then move, by 1.4 amu^½ Å in mass-weighted distance, and give 0.90 eV to phonons, so the emission peaks at 2.73 eV. Of that relaxation, 0.37 eV is the correction for the cell's size, mostly for the ions' polarisation beyond it. The motion and its forces are only those within the cell. By the forces that set off that motion, the phonons' mean energy is 74 meV, and so the Huang–Rhys factor is 12. That makes the band 0.61 eV wide at half its height in the cold, and 0.64 eV at 300 K. The two states' parabolas cross 2.1 eV up, which is the classical barrier to capture without light. Any error in HSE06's gap passes into these energies. Stiff modes rule the phonons' mean energy, so the Huang–Rhys factor is a lower bound. The hole is taken from its band's edge, though by this method it first traps itself in this crystal, by 0.67 eV, which would lower the zero-phonon line by as much. In our tests in GaN, this method's emission peaks were 0.15 to 0.9 eV too low.", "By this method an electron also traps itself in the perfect crystal, by 0.42 eV, so no more than the rest of its depth binds it to the defect.", "F₂ and O₂ are taken as no richer than at 1000 K and 1 bar, and all else is at 0 K. With the Fermi level less than 2.35 eV above the valence-band top its energy is below zero, so it would form until it had pushed the Fermi level back. No growth is in equilibrium with so unstable a crystal. Its own atoms' chemical potentials are on average 0.06 eV higher than those that are used, and one element's may be many times that, which would shift the formation energies, but not the levels.", "The charge 0 is stable by only 0.09 eV, which is within this method's error, so it may not be stable at all. Only the nearest neighbours are listed, so longer bonds may be left out. In such a compound of Ti, HSE06's gap may be too wide as well as too narrow, and the levels' depths err with it. The edges' error also passes into the formation energies of charged states, and of those with a shallow or localised carrier."], "on_the_method": {"known_error": "Twenty donors' levels were 0.15 eV from measured ones on average, but the seven deeper than 0.1 eV were 0.4 off and the worst 1.4; formation energies were 0.5 eV off for Schottky and Frenkel pairs, nearly all in halides, and a like calculation of neutral oxygen vacancies was 0.8 eV off."}}, "run_times": {"this_property": ["Our DFT code, r²SCAN single point (18 atoms, 48 k-points): 11 s on 4 vCPUs (Intel Xeon).", "Our DFT code, HSE06 single point with band energies (18 atoms, 32 k-points, bands at 1 k-point): 31 s on 16 vCPUs (Intel Xeon).", "Our DFT code, r²SCAN single point with band energies (18 atoms, 144 k-points, bands at 4 k-points): 23 s on 4 vCPUs (Intel Xeon).", "Our DFT code, r²SCAN DFPT Γ-point phonons, permittivity and Born charges with their ground state (18 atoms, 48 k-points, further k-points of its own for the field's response): 26 s on 16 vCPUs (AMD EPYC).", "pydefect, finite-size charge corrections, 13 runs: 2 s each on 4 vCPUs (AMD EPYC), summing to 26 s.", "Its runs, timed or not, include those on the perfect crystal, and any on an element, but not those behind its hull of competing phases."]}}